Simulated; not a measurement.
{"series": "A free film of monoclinic (P2₁/c) Hf0.5Zr0.5O2 with (111) faces, at its crystal's own lattice, bare", "what_changes": "the thickness", "about": "These values are gathered from the members' own records, and the series may have further members that aren't given here. A pair of members is compared in the methods that have both. The methods disagree on it if two put it in opposite orders, each by more than any stated margin, and it's otherwise too close to tell if one is within that margin. Signs are counted likewise. A percentage is null where the mean size is within the margin. Agreement between methods doesn't show that they're right.", "quantities": [{"quantity": "the mean surface energy of its two faces, in J/m²", "methods_and_checks": ["Single points, in VASP unless another code is named, on r²SCAN+rVV10 structures that the learned potential PET-MAD searched, at 0 K with static nuclei. One-shot HSE06 is HSE06's energy and levels on r²SCAN+rVV10's orbitals, without self-consistency. r²SCAN+rVV10's bare surface energies, as means over Wulff shapes, against 17 measured on oxides, nearly all by calorimetry on powders: 28% off on average (our mark is 25%), and 7 are too large in size; the changes between them are 79% off (mark 50%), and 37 of 49 go the right way. This missed our marks. The measurements disagree too: monoclinic ZrO2 has 3.45 J/m² by its heat of solution (Radha et al., 2009), and 1.93 by that of adsorbing water (Drazin and Castro, 2015). r²SCAN+rVV10's shifts of the outer atoms, against 18 from diffraction on TiO2, Al2O3, MgO and ZnO: 64% off on average (our mark is 40%), and 12 are too large in size; 16 of 18 have the right sign. This missed our marks. A search with twice the effort, from another seed, found a lower form, by over 0.02 J/m², in 0 of 40 bare films that keep their phase. The largest gain was 0.00 J/m², or 0% of their mean surface energy. The records give the forms so found, but a film with no such start may have missed as much."], "members": [{"member": "2 layers", "r²SCAN+rVV10": 1.598, "r²SCAN": 1.381, "PBEsol": 1.312, "LDA": 1.553, "one-shot HSE06": 1.271, "HSE06": 1.269}, {"member": "3 layers", "r²SCAN+rVV10": 1.619, "r²SCAN": 1.393, "PBEsol": 1.323, "LDA": 1.562, "one-shot HSE06": 1.278, "HSE06": 1.276}, {"member": "4 layers", "r²SCAN+rVV10": 1.645, "r²SCAN": 1.413, "PBEsol": 1.344, "LDA": 1.586, "one-shot HSE06": 1.299, "HSE06": 1.296}, {"member": "5 layers", "r²SCAN+rVV10": 1.643, "r²SCAN": 1.41, "PBEsol": 1.34, "LDA": 1.579, "one-shot HSE06": 1.294}, {"member": "6 layers", "r²SCAN+rVV10": 1.645, "r²SCAN": 1.411, "PBEsol": 1.341, "LDA": 1.582, "one-shot HSE06": 1.295}, {"member": "8 layers", "r²SCAN+rVV10": 1.644, "r²SCAN": 1.409, "PBEsol": 1.34, "LDA": 1.582, "one-shot HSE06": 1.294}, {"member": "10 layers", "r²SCAN+rVV10": 1.644, "r²SCAN": 1.408, "PBEsol": 1.338, "LDA": 1.579, "one-shot HSE06": 1.293}], "agreement": {"margin": 0.02, "all methods": {"on_each_member's_sign": {"agree": 7, "disagree": 0}, "on_each_pair's_order": {"agree": 5, "disagree": 0, "too_close_to_tell": 16}}, "r²SCAN against r²SCAN+rVV10": {"on_each_member's_sign": {"agree": 7, "disagree": 0}, "on_each_pair's_order": {"agree": 5, "disagree": 0, "too_close_to_tell": 16}, "mean_difference": -0.23, "mean_absolute_difference_as_percent_of_the_mean_size": 14.1, "mean_absolute_difference_in_changes_between_members_as_percent_of_their_mean_size": null}, "PBEsol against r²SCAN+rVV10": {"on_each_member's_sign": {"agree": 7, "disagree": 0}, "on_each_pair's_order": {"agree": 6, "disagree": 0, "too_close_to_tell": 15}, "mean_difference": -0.3, "mean_absolute_difference_as_percent_of_the_mean_size": 18.4, "mean_absolute_difference_in_changes_between_members_as_percent_of_their_mean_size": null}, "LDA against r²SCAN+rVV10": {"on_each_member's_sign": {"agree": 7, "disagree": 0}, "on_each_pair's_order": {"agree": 6, "disagree": 0, "too_close_to_tell": 15}, "mean_difference": -0.0593, "mean_absolute_difference_as_percent_of_the_mean_size": 3.6, "mean_absolute_difference_in_changes_between_members_as_percent_of_their_mean_size": null}, "one-shot HSE06 against r²SCAN+rVV10": {"on_each_member's_sign": {"agree": 7, "disagree": 0}, "on_each_pair's_order": {"agree": 6, "disagree": 0, "too_close_to_tell": 15}, "mean_difference": -0.345, "mean_absolute_difference_as_percent_of_the_mean_size": 21.1, "mean_absolute_difference_in_changes_between_members_as_percent_of_their_mean_size": null}, "HSE06 against r²SCAN+rVV10": {"on_each_member's_sign": {"agree": 3, "disagree": 0}, "on_each_pair's_order": {"agree": 1, "disagree": 0, "too_close_to_tell": 2}, "mean_difference": -0.34, "mean_absolute_difference_as_percent_of_the_mean_size": 21.0, "mean_absolute_difference_in_changes_between_members_as_percent_of_their_mean_size": 42.6}}}, {"quantity": "the film's energy over the compound's usual crystal, in meV per cation", "methods_and_checks": ["Single points, in VASP unless another code is named, on r²SCAN+rVV10 structures that the learned potential PET-MAD searched, at 0 K with static nuclei. One-shot HSE06 is HSE06's energy and levels on r²SCAN+rVV10's orbitals, without self-consistency. r²SCAN+rVV10's bare surface energies, as means over Wulff shapes, against 17 measured on oxides, nearly all by calorimetry on powders: 28% off on average (our mark is 25%), and 7 are too large in size; the changes between them are 79% off (mark 50%), and 37 of 49 go the right way. This missed our marks. The measurements disagree too: monoclinic ZrO2 has 3.45 J/m² by its heat of solution (Radha et al., 2009), and 1.93 by that of adsorbing water (Drazin and Castro, 2015). r²SCAN+rVV10's shifts of the outer atoms, against 18 from diffraction on TiO2, Al2O3, MgO and ZnO: 64% off on average (our mark is 40%), and 12 are too large in size; 16 of 18 have the right sign. This missed our marks. A search with twice the effort, from another seed, found a lower form, by over 0.02 J/m², in 0 of 40 bare films that keep their phase. The largest gain was 0.00 J/m², or 0% of their mean surface energy. The records give the forms so found, but a film with no such start may have missed as much."], "members": [{"member": "2 layers", "r²SCAN+rVV10": 1221.2, "r²SCAN": 1055.9, "PBEsol": 1002.9, "LDA": 1186.7, "one-shot HSE06": 971.4, "HSE06": 969.6}, {"member": "3 layers", "r²SCAN+rVV10": 825.1, "r²SCAN": 709.6, "PBEsol": 674.1, "LDA": 796.0, "one-shot HSE06": 651.5, "HSE06": 650.3}, {"member": "4 layers", "r²SCAN+rVV10": 628.6, "r²SCAN": 540.0, "PBEsol": 513.7, "LDA": 606.2, "one-shot HSE06": 496.3, "HSE06": 495.3}, {"member": "5 layers", "r²SCAN+rVV10": 502.5, "r²SCAN": 431.2, "PBEsol": 409.6, "LDA": 482.6, "one-shot HSE06": 395.6}, {"member": "6 layers", "r²SCAN+rVV10": 419.2, "r²SCAN": 359.4, "PBEsol": 341.6, "LDA": 403.0, "one-shot HSE06": 330.0}, {"member": "8 layers", "r²SCAN+rVV10": 314.2, "r²SCAN": 269.2, "PBEsol": 256.0, "LDA": 302.3, "one-shot HSE06": 247.2}, {"member": "10 layers", "r²SCAN+rVV10": 251.3, "r²SCAN": 215.3, "PBEsol": 204.6, "LDA": 241.4, "one-shot HSE06": 197.6}], "agreement": {"margin": 3.0, "all methods": {"on_each_member's_sign": {"agree": 7, "disagree": 0}, "on_each_pair's_order": {"agree": 21, "disagree": 0}}, "r²SCAN against r²SCAN+rVV10": {"on_each_member's_sign": {"agree": 7, "disagree": 0}, "on_each_pair's_order": {"agree": 21, "disagree": 0}, "mean_difference": -83.1, "mean_absolute_difference_as_percent_of_the_mean_size": 14.0, "mean_absolute_difference_in_changes_between_members_as_percent_of_their_mean_size": 13.5}, "PBEsol against r²SCAN+rVV10": {"on_each_member's_sign": {"agree": 7, "disagree": 0}, "on_each_pair's_order": {"agree": 21, "disagree": 0}, "mean_difference": -109.0, "mean_absolute_difference_as_percent_of_the_mean_size": 18.3, "mean_absolute_difference_in_changes_between_members_as_percent_of_their_mean_size": 17.8}, "LDA against r²SCAN+rVV10": {"on_each_member's_sign": {"agree": 7, "disagree": 0}, "on_each_pair's_order": {"agree": 21, "disagree": 0}, "mean_difference": -20.6, "mean_absolute_difference_as_percent_of_the_mean_size": 3.5, "mean_absolute_difference_in_changes_between_members_as_percent_of_their_mean_size": 2.8}, "one-shot HSE06 against r²SCAN+rVV10": {"on_each_member's_sign": {"agree": 7, "disagree": 0}, "on_each_pair's_order": {"agree": 21, "disagree": 0}, "mean_difference": -125.0, "mean_absolute_difference_as_percent_of_the_mean_size": 21.0, "mean_absolute_difference_in_changes_between_members_as_percent_of_their_mean_size": 20.4}, "HSE06 against r²SCAN+rVV10": {"on_each_member's_sign": {"agree": 3, "disagree": 0}, "on_each_pair's_order": {"agree": 3, "disagree": 0}, "mean_difference": -187.0, "mean_absolute_difference_as_percent_of_the_mean_size": 20.9, "mean_absolute_difference_in_changes_between_members_as_percent_of_their_mean_size": 20.0}}}, {"quantity": "the film's gap, in eV", "methods_and_checks": ["Single points, in VASP unless another code is named, on r²SCAN+rVV10 structures that the learned potential PET-MAD searched, at 0 K with static nuclei. One-shot HSE06 is HSE06's energy and levels on r²SCAN+rVV10's orbitals, without self-consistency. The crystals' ionisation energies in HSE06, one-shot or self-consistent, against 9 from photoemission on oxides and GaN: 7% off on average (our mark is 10%), and 3 are too large in size; the changes between them are 71% off (mark 50%), and 24 of 27 go the right way. This missed our marks. A search with twice the effort, from another seed, found a lower form, by over 0.02 J/m², in 0 of 40 bare films that keep their phase. The largest gain was 0.00 J/m², or 0% of their mean surface energy. The records give the forms so found, but a film with no such start may have missed as much. One-shot gaps are wider than self-consistent ones by 10% in TiO2, 32% in CeO2, and within 5% of them in our other compounds that had both."], "members": [{"member": "2 layers", "r²SCAN+rVV10": 4.42, "one-shot HSE06": 5.63, "HSE06": 5.51}, {"member": "3 layers", "r²SCAN+rVV10": 4.3, "one-shot HSE06": 5.51, "HSE06": 5.41}, {"member": "4 layers", "r²SCAN+rVV10": 4.35, "one-shot HSE06": 5.55, "HSE06": 5.45}, {"member": "5 layers", "r²SCAN+rVV10": 4.26, "one-shot HSE06": 5.46}, {"member": "6 layers", "r²SCAN+rVV10": 4.21, "one-shot HSE06": 5.41}, {"member": "8 layers", "r²SCAN+rVV10": 4.16, "one-shot HSE06": 5.36}, {"member": "10 layers", "r²SCAN+rVV10": 4.15, "one-shot HSE06": 5.34}], "agreement": {"margin": 0.05, "all methods": {"on_each_member's_sign": {"agree": 7, "disagree": 0}, "on_each_pair's_order": {"agree": 16, "disagree": 0, "too_close_to_tell": 5}}, "one-shot HSE06 against r²SCAN+rVV10": {"on_each_member's_sign": {"agree": 7, "disagree": 0}, "on_each_pair's_order": {"agree": 16, "disagree": 0, "too_close_to_tell": 5}, "mean_difference": 1.2, "mean_absolute_difference_as_percent_of_the_mean_size": 28.2, "mean_absolute_difference_in_changes_between_members_as_percent_of_their_mean_size": 6.3}, "HSE06 against r²SCAN+rVV10": {"on_each_member's_sign": {"agree": 3, "disagree": 0}, "on_each_pair's_order": {"agree": 2, "disagree": 0, "too_close_to_tell": 1}, "mean_difference": 1.1, "mean_absolute_difference_as_percent_of_the_mean_size": 25.2, "mean_absolute_difference_in_changes_between_members_as_percent_of_their_mean_size": 16.7}}}, {"quantity": "the crystal's ionisation energy through the film's faces, as their mean, in eV", "methods_and_checks": ["Single points, in VASP unless another code is named, on r²SCAN+rVV10 structures that the learned potential PET-MAD searched, at 0 K with static nuclei. One-shot HSE06 is HSE06's energy and levels on r²SCAN+rVV10's orbitals, without self-consistency. The crystals' ionisation energies in HSE06, one-shot or self-consistent, against 9 from photoemission on oxides and GaN: 7% off on average (our mark is 10%), and 3 are too large in size; the changes between them are 71% off (mark 50%), and 24 of 27 go the right way. This missed our marks. A search with twice the effort, from another seed, found a lower form, by over 0.02 J/m², in 0 of 40 bare films that keep their phase. The largest gain was 0.00 J/m², or 0% of their mean surface energy. The records give the forms so found, but a film with no such start may have missed as much. One-shot gaps are wider than self-consistent ones by 10% in TiO2, 32% in CeO2, and within 5% of them in our other compounds that had both."], "members": [{"member": "2 layers", "r²SCAN+rVV10": 7.26, "one-shot HSE06": 8.0, "HSE06": 7.97}, {"member": "3 layers", "r²SCAN+rVV10": 7.29, "one-shot HSE06": 8.02, "HSE06": 7.98}, {"member": "4 layers", "r²SCAN+rVV10": 7.3, "one-shot HSE06": 8.03, "HSE06": 7.99}, {"member": "5 layers", "r²SCAN+rVV10": 7.28, "one-shot HSE06": 8.01}, {"member": "6 layers", "r²SCAN+rVV10": 7.3, "one-shot HSE06": 8.03}, {"member": "8 layers", "r²SCAN+rVV10": 7.31, "one-shot HSE06": 8.04}, {"member": "10 layers", "r²SCAN+rVV10": 7.31, "one-shot HSE06": 8.04}], "agreement": {"margin": 0.05, "all methods": {"on_each_member's_sign": {"agree": 7, "disagree": 0}, "on_each_pair's_order": {"agree": 0, "disagree": 0, "too_close_to_tell": 21}}, "one-shot HSE06 against r²SCAN+rVV10": {"on_each_member's_sign": {"agree": 7, "disagree": 0}, "on_each_pair's_order": {"agree": 0, "disagree": 0, "too_close_to_tell": 21}, "mean_difference": 0.731, "mean_absolute_difference_as_percent_of_the_mean_size": 10.0, "mean_absolute_difference_in_changes_between_members_as_percent_of_their_mean_size": null}, "HSE06 against r²SCAN+rVV10": {"on_each_member's_sign": {"agree": 3, "disagree": 0}, "on_each_pair's_order": {"agree": 0, "disagree": 0, "too_close_to_tell": 3}, "mean_difference": 0.697, "mean_absolute_difference_as_percent_of_the_mean_size": 9.6, "mean_absolute_difference_in_changes_between_members_as_percent_of_their_mean_size": null}}}, {"quantity": "the mean surface stress, in N/m", "methods_and_checks": ["Single points, in VASP unless another code is named, on r²SCAN+rVV10 structures that the learned potential PET-MAD searched, at 0 K with static nuclei. One-shot HSE06 is HSE06's energy and levels on r²SCAN+rVV10's orbitals, without self-consistency. It hasn't been checked against measurements. A search with twice the effort, from another seed, found a lower form, by over 0.02 J/m², in 0 of 40 bare films that keep their phase. The largest gain was 0.00 J/m², or 0% of their mean surface energy. The records give the forms so found, but a film with no such start may have missed as much."], "members": [{"member": "2 layers", "r²SCAN+rVV10": 3.6}, {"member": "3 layers", "r²SCAN+rVV10": 3.35}, {"member": "4 layers", "r²SCAN+rVV10": 3.41}, {"member": "5 layers", "r²SCAN+rVV10": 3.25}, {"member": "6 layers", "r²SCAN+rVV10": 3.29}, {"member": "8 layers", "r²SCAN+rVV10": 3.32}, {"member": "10 layers", "r²SCAN+rVV10": 3.28}]}]}